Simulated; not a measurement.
{"formula": "Ca2FeAlPO3", "space_group": "P4/nmm", "property": "electric field gradients and quadrupole couplings", "method": {"name": "r²SCAN", "program": "dft", "known_error": "These runs use the DFT code's usual PAW data, as the ground state did."}, "notes": ["The gradients are for atoms at rest. Vzz is the tensor's principal value of largest size. A coupling is the size of eQVzz/h, for the isotope's tabulated quadrupole moment Q (Stone, IAEA, INDC(NDS)-0833, 2021). A site's number counts its element's sites in the structure's order.", "The gradients are those of the magnetic state, whose order, uneven filling of the orbitals or slight distortion can give a site a gradient or an asymmetry that the structure's symmetry forbids. Where it makes a site's atoms differ, the largest is given. An NQR line leaves out the hyperfine field of that order, which would split it.", "The remaining notes are on the crystal's structure and ground state.", "In square sheets of Fe in tetrahedra, r²SCAN gives moments that are too large, and often a gap. Real crystals with such sheets are mostly metals, with smaller moments or, as in FeSe and LiFeAs, no magnetic order.", "r²SCAN can give a metal moments that are too large, or that the real one lacks, and can choose the wrong order."], "caution": "The crystal's structure or ground state is in some doubt; see the notes after the results.", "structure": {"origin_choice": 2, "cell": {"a": 3.694, "c": 15}, "sites": [["Ca", "2c", 0.25, 0.25, 0.1929], ["Ca", "2c", 0.25, 0.25, 0.4169], ["Fe", "2a", 0.75, 0.25, 0], ["Al", "2c", 0.25, 0.25, 0.6869], ["P", "2c", 0.25, 0.25, 0.9121], ["O", "2c", 0.25, 0.25, 0.5673], ["O", "4f", 0.75, 0.25, 0.2919]], "relaxed_in": "r²SCAN", "starting_structure": "a calculated one from the Materials Cloud three-dimensional crystals database, as copied in the data set Massive Atomic Diversity"}, "values": {"sites": {"Ca1": {"Vzz_1e21_V_per_m2": -0.98, "asymmetry": 0.19, "isotope": "43Ca", "quadrupole_coupling_size_MHz": 0.967, "highest_NQR_line_MHz": 0.206}, "Ca2": {"Vzz_1e21_V_per_m2": -3.03, "asymmetry": 0.08, "isotope": "43Ca", "quadrupole_coupling_size_MHz": 2.99, "highest_NQR_line_MHz": 0.639}, "Fe": {"Vzz_1e21_V_per_m2": 1.21, "asymmetry": 0.54}, "Al": {"Vzz_1e21_V_per_m2": 1.37, "asymmetry": 0.07, "Vzz_axis": "along c (towards a neighbouring O)", "isotope": "27Al", "quadrupole_coupling_size_MHz": 4.86, "highest_NQR_line_MHz": 1.46}, "P": {"Vzz_1e21_V_per_m2": 1.16, "asymmetry": 0.53}, "O1": {"Vzz_1e21_V_per_m2": -0.23, "asymmetry": 0.28, "isotope": "17O", "quadrupole_coupling_size_MHz": 0.141, "highest_NQR_line_MHz": 0.042}, "O2": {"Vzz_1e21_V_per_m2": -4.44, "asymmetry": 0.72, "isotope": "17O", "quadrupole_coupling_size_MHz": 2.75, "highest_NQR_line_MHz": 0.761}}}, "ground_state": {"method": "r²SCAN", "program": "dft", "energy_above_hull_meV_per_atom": 0, "magnetic_order": "antiferromagnetic"}, "notes_on_the_results": {"notes": ["By Löwdin's projections in the DFT code, Al's p orbital along the axis of Vzz holds 0.45 electrons, and the two across it 0.47 each on average. These counts move charge from anions to cations, so they compare only between sites with like neighbours, and to about 0.03 electron. In our tests an imbalance of under 0.2 electron followed the gradient poorly.", "At Ca1, Ca2, Fe, P, O1 and O2, a coarser mesh of k-points may change the gradient by up to a quarter, or by 0.04 × 10²¹ V/m² where it is small.", "The remaining notes are on the crystal's structure and ground state.", "In its magnetic order, a distortion strains the crystal by up to 0.3%, which is averaged out in the structure that is given."]}, "run_times": {"this_property": ["r²SCAN single point with electric field gradients (32 atoms, 270 k-points, spin-polarised): 59 s on 16 vCPUs (Intel Xeon).", "r²SCAN single point with electric field gradients on a coarser k-mesh as a check (32 atoms, 128 k-points, spin-polarised): 99 s on 4 vCPUs (Intel Xeon).", "r²SCAN single point (32 atoms, 100 k-points, spin-polarised): 25 s on 16 vCPUs (AMD EPYC).", "Together these used 29 vCPU-minutes."]}}